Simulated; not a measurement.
{"formula": "Ta2MnRh", "space_group": "P4/mmm", "property": "electric field gradients and quadrupole couplings", "method": {"name": "r²SCAN", "program": "dft", "known_error": "In our tests on 74 crystals, none a known magnet or with a U, 83 quadrupole couplings lay typically 10% from the measured ones, but small ones can be far off, and in four salts with nearly degenerate d orbitals Fe's Mössbauer splittings were mostly 1.6 to 3 times too large."}, "notes": ["The gradients are for atoms at rest. Vzz is the tensor's principal value of largest size. A coupling is the size of eQVzz/h, for the isotope's tabulated quadrupole moment Q (Stone, IAEA, INDC(NDS)-0833, 2021).", "Spin–orbit coupling is left out, which can move the gradients at and beside Ta. In our tests it moved some heavy elements' by next to nothing, and Bi's in Bi₂Se₃ by over half.", "The gradients are those of the magnetic state, whose order, uneven filling of the orbitals or slight distortion can give a site a gradient or an asymmetry that the structure's symmetry forbids. Where it makes a site's atoms differ, the largest is given. An NQR line leaves out the hyperfine field of that order, which would split it.", "The remaining notes are on the crystal's structure and ground state.", "r²SCAN can give a metal moments that are too large, or that the real one lacks, and can choose the wrong order."], "caution": "Some of these results are doubtful; see the notes after them.", "structure": {"cell": {"a": 2.878, "c": 7.613}, "sites": [["Ta", "2g", 0, 0, 0.2518], ["Mn", "1c", 0.5, 0.5, 0], ["Rh", "1d", 0.5, 0.5, 0.5]], "relaxed_in": "r²SCAN", "starting_structure": "a calculated one from the Alexandria database"}, "values": {"sites": {"Ta": {"Vzz_1e21_V_per_m2": 3.1, "asymmetry": 0.0, "isotope": "181Ta", "quadrupole_coupling_size_MHz": 238, "highest_NQR_line_MHz": 50.9}, "Mn": {"Vzz_1e21_V_per_m2": -1.77, "asymmetry": 0.0, "Vzz_axis": "along c", "isotope": "55Mn", "quadrupole_coupling_size_MHz": 14.1, "highest_NQR_line_MHz": 4.24}, "Rh": {"Vzz_1e21_V_per_m2": 0.78, "asymmetry": 0.0}}}, "ground_state": {"method": "r²SCAN", "program": "dft", "energy_above_hull_meV_per_atom": 129, "magnetic_order": "ferromagnetic"}, "notes_on_the_results": {"notes": ["By Löwdin's projections, Mn's d orbitals hold 5.63 electrons, and dxy + dx²−y² − (dxz + dyz)/2 − dz² is −0.02, with z along the axis of Vzz. These counts move charge from anions to cations, so they compare only between sites with like neighbours, and to about 0.03 electron. A positive imbalance makes Vzz more positive, but uneven p orbitals, which aren't counted, often outweigh it.", "At Ta and Rh, a coarser mesh of k-points may change the gradient by up to a quarter, or by 0.04 × 10²¹ V/m² where it is small."]}, "run_times": {"this_property": ["r²SCAN single point with electric field gradients, 2 runs (4 atoms, spin-polarised): 41 s (6,174 k-points) and 79 s (15,680 k-points) on 16 vCPUs (AMD EPYC).", "r²SCAN single point (4 atoms, 3,072 k-points, spin-polarised): 62 s on 4 vCPUs (AMD EPYC).", "Together these used 36 vCPU-minutes."]}}